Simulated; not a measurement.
{"formula": "Na2MgHfTe4", "space_group": "P2/m", "property": "orbital make-up of the electronic states", "method": {"name": "r²SCAN+rVV10, with Löwdin's projections of the states", "program": "our DFT code", "known_error": "In our tests on 61 crystals, our DFT code and VASP agreed within 0.05 eV on a centre and 1 point on a share nine times in ten, but another choice of orbitals often changes a share by 10 to 60% of itself, and typically moves a centre by 0.1 eV, or by 0.3 for an early metal's d and 0.7 for a metal's p."}, "notes": ["Our DFT code projects the states on free atoms' orbitals, made orthogonal by Löwdin's method, and our own script averages over energy, so counts and shares are approximate.", "A shell's centre is the mean energy of the middle 80% of its filled states, over all its element's atoms, and its marks are the means around their 10% and 90% points. Its count includes its share of the bonds, so a formally empty shell has one too.", "Energies are from the valence-band top, and states are counted down to −17 eV. A shell may have gaps between its marks, so its centre is a mean and needn't be a level. Weight in a distant band can pull a mark far out, and the centre too.", "The shares of the highest filled and the lowest empty state are means over any states that are degenerate with them. Those within 0.3 eV can differ, since a flatter band nearby can outweigh that state.", "The rest of the states lies in shells that aren't named, such as most elements' outer s, or in no orbital, as between the atoms. Most metals' empty p shells aren't projected on, so their neighbours' counts and shares take in part of that weight.", "These states are calculated without spin–orbit coupling, which would split Hf 5d and Te 5p, and could mix or swap the make-up of the band edges.", "The remaining notes are on the crystal's structure and ground state.", "The ground state's two gaps alone don't show whether spin–orbit coupling has inverted the bands.", "Without spin–orbit coupling, a narrow gap in r²SCAN+rVV10 of a compound of Sb, Te, Hg or Tl can be too wide as well as too narrow.", "With spin–orbit coupling a gap in r²SCAN+rVV10 is usually too narrow, unless the bands are inverted, so it needn't be nearer the real one than the gap without."], "structure": {"cell": {"a": 7.329, "b": 4.193, "c": 7.767, "beta": 108.12}, "sites": [["Na", "1a", 0, 0, 0], ["Na", "1e", 0.5, 0.5, 0], ["Mg", "1f", 0, 0.5, 0.5], ["Hf", "1g", 0.5, 0, 0.5], ["Te", "2m", 0.2454, 0, 0.7193], ["Te", "2n", 0.2661, 0.5, 0.2763]], "relaxed_in": "r²SCAN+rVV10", "starting_structure": "a calculated one from the Alexandria database"}, "values": {"filled_shells": {"Hf 5d": {"electrons_per_atom": 2.7, "centre_eV": null, "lower_mark_eV": null, "upper_mark_eV": -1.4}, "Te 5s": {"electrons_per_atom": 1.8, "centre_eV": -10.7, "lower_mark_eV": -11.4, "upper_mark_eV": -9.1}, "Te 5p": {"electrons_per_atom": 4.9, "centre_eV": -2.24, "lower_mark_eV": -3.9, "upper_mark_eV": -0.7}}, "shares_within_0.3_eV_of_the_valence_band_top_percent": {"Te 5p": 96, "Hf 5d": 2, "the rest": 2}, "shares_within_0.3_eV_of_the_conduction_band_bottom_percent": {"Hf 5d": 80, "Te 5p": 10, "Te 5s": 1, "the rest": 9}, "shares_of_the_highest_filled_state_percent": {"Te 5p": 98, "the rest": 2}, "shares_of_the_lowest_empty_state_percent": {"Hf 5d": 84, "Te 5p": 4, "Te 5s": 1, "the rest": 12}}, "ground_state": {"method": "r²SCAN+rVV10", "program": "our DFT code", "energy_above_hull_meV_per_atom": 13, "magnetic_order": "none"}, "notes_on_the_results": {"notes": ["Part of Hf 5d lies far down, among the s bands, which pull its lower mark down to −8.5 eV, and can pull its centre too, which comes out at −3.07 eV, so neither is given as a value."]}, "run_times": {"this_property": ["Our DFT code, r²SCAN+rVV10 single point with density of states (8 atoms, 140 k-points, 832-point k-mesh for the density of states): 46 s on 16 vCPUs (Intel Xeon)."]}}